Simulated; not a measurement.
{"formula": "La3Pd2Cu", "space_group": "P2_1/m", "property": "relaxed structure and formation energy", "method": {"name": "r²SCAN", "program": "dft", "known_error": "On alloys and other crystals with few anions or none in our tests, it missed measured formation enthalpies by 0.05 eV per atom and volumes by 1.5% on average. Its competing phases and elements may have used any of our builds. Put on one zero, their energies agreed within 0.13 meV per atom in nine of ten, but about one magnetic run in fifty ended in another state."}, "notes": ["A learned potential took the relaxation's first steps, and DFT finished it. No distortion of lower symmetry was looked for, except any that an order of spins or orbitals brings, so the crystal may be unstable against one.", "The hull is built from a list of measured and predicted phases of these elements, in the same method. Most of those were relaxed by a learned potential and then loosely by DFT, which in a few left the potential's cell as it was.", "In our tests the cohesive energies of 22 transition metals missed by 0.4 eV per atom on average, and a compound carries its elements' errors in proportion.", "The states at the Fermi level are averaged over about 0.1 eV.", "A label such as La1 counts that element's sites, in the structure's order.", "The formation energy is relative to double hcp La, fcc Pd (ferromagnetic in r²SCAN, unlike the real metal; the moments lower that metal by about 10 meV per Pd atom) and fcc Cu."], "caution": "Some of these results are doubtful; see the notes after them.", "structure": {"cell": {"a": 5.785, "b": 4.684, "c": 11.374, "beta": 97.48}, "sites": [["La", "2e", 0.0836, 0.25, 0.2901], ["La", "2e", 0.2429, 0.25, 0.9544], ["La", "2e", 0.3847, 0.25, 0.6211], ["Pd", "2e", 0.5512, 0.25, 0.1887], ["Pd", "2e", 0.8521, 0.25, 0.5325], ["Cu", "2e", 0.708, 0.25, 0.8563]], "relaxed_in": "r²SCAN", "before_relaxation": {"source": "a guess, made by putting other elements into another crystal's structure, and relaxing or resizing it with learned potentials", "space_group": "P2_1/m", "cell": {"a": 5.878, "b": 4.541, "c": 11.385, "beta": 96.7}, "sites": [["La", "2e", 0.0938, 0.25, 0.29], ["La", "2e", 0.2465, 0.25, 0.9562], ["La", "2e", 0.3784, 0.25, 0.622], ["Pd", "2e", 0.5661, 0.25, 0.1886], ["Pd", "2e", 0.85, 0.25, 0.5297], ["Cu", "2e", 0.7108, 0.25, 0.8566]]}}, "values": {"formation_energy_eV_per_atom": -0.609, "energy_above_hull_meV_per_atom": 8, "cohesive_energy_eV_per_atom": 4.59, "band_gap_eV": 0.0, "states_at_fermi_level_per_eV_per_atom": 0.76, "unenhanced_sommerfeld_coefficient_mJ_per_K2_per_mol_of_atoms": 1.79, "density_g_per_cm3": 7.53, "volume_Å3_per_atom": 25.46, "magnetic_order": "ferromagnetic", "kind_of_order_is_decided_in_this_method": false, "net_moment_μB_per_formula_unit": 0.27, "dimensions_of_bonding": 3, "is_polar": false, "nearest_neighbours_Å": {"Pd–Cu": 2.79, "La–Pd": 3.01}, "neighbours": {"La1": "5 Pd (3 at 3.08, 1 at 3.15 and 1 at 3.22 Å), 2 Cu at 3.20 Å and 8 La at 3.82 to 4.04 Å", "La2": "3 Pd (1 at 3.01 and 2 at 3.17 Å), 4 Cu (1 at 3.04, 1 at 3.15 and 2 at 3.17 Å) and 8 La at 3.82 to 4.04 Å", "La3": "6 Pd at 3.01 to 3.18 Å, 1 Cu at 3.06 Å and 8 La at 3.82 to 3.98 Å", "Pd1": "2 Cu at 2.79 Å and 7 La at 3.01 to 3.18 Å", "Pd2": "7 La at 3.01 to 3.22 Å and 2 Pd at 3.05 Å", "Cu": "2 Pd at 2.79 Å and 7 La at 3.04 to 3.20 Å"}, "lowest_mixture_of_other_formulas": [{"formula": "LaPd", "space_group": "Cmcm", "share_of_atoms": 0.542, "formation_energy_eV_per_atom": -0.844, "structure_is_from": "the Materials Project"}, {"formula": "LaCu2", "space_group": "P6/mmm", "share_of_atoms": 0.25, "formation_energy_eV_per_atom": -0.195, "structure_is_from": "the Materials Project"}, {"formula": "La7Pd3", "space_group": "P6_3mc", "share_of_atoms": 0.208, "formation_energy_eV_per_atom": -0.534, "structure_is_from": "the Materials Project"}], "energy_above_that_mixture_meV_per_atom": 8}, "notes_on_the_results": {"notes": ["Learned potentials relaxed some other structures of this formula and put them higher, and DFT didn't calculate them, so one may still be lower. The nearest is in space group Pnma, and is estimated to lie about 30 meV per atom higher.", "The relaxed crystal is itself among the listed phases, one built by analogy with a form of Dy₃NiPd₂.", "The magnetic order is undecided, since the lowest states are too close to rank with confidence. DFT often gives a metal weak moments that the real one lacks, so this one's may not be real."]}, "run_times": {"relaxation_and_ground_state": ["The learned potential PET-MAD, first guess at the structure, which DFT may not use (12 atoms): 13 s on 4 vCPUs (AMD EPYC).", "r²SCAN single point, 2 runs (12 atoms): 16 s (120 k-points, light settings) and 36 s (36 k-points, spin-polarised) on 4 vCPUs (AMD EPYC).", "r²SCAN single point, 12 runs (12 atoms): from 16 s (120 k-points, spin-polarised, light settings) to 63 s (288 k-points, spin-polarised) on 16 vCPUs (AMD EPYC), summing to 5.9 min.", "r²SCAN relaxation, 2 runs (12 atoms): 35 s (288 k-points, 5 steps) and 91 s (144 k-points, spin-polarised, 8 steps) on 16 vCPUs (AMD EPYC).", "r²SCAN single point with band energies (12 atoms, 288 k-points, bands at 226 k-points, spin-polarised): 1.7 min on 16 vCPUs (AMD EPYC).", "Together these used 2.7 vCPU-hours."]}}